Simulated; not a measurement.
{"formula": "HfS2", "space_group": "R-3m", "property": "point defect", "of": {"defect": "Al on Hf's site"}, "method": {"name": "r²SCAN+rVV10 supercell at one k-point, searched from several starting structures in PBEsol, corrected for its size, and set against HSE06's band edges", "program": "VASP 6.6.1, with our DFT code for the band edges and the permittivity, and pydefect 0.10.1 for the correction", "known_error": "Twenty-four acceptors' levels were 0.26 eV from measured ones on average, and mostly too deep, and localised holes were up to 0.8 eV too deep; formation energies were 0.5 eV off for Schottky and Frenkel pairs, nearly all in halides, and a like calculation of neutral oxygen vacancies was 0.8 eV off."}, "notes": ["Charges from +1 to −1 were calculated, in a supercell of 48 atoms whose images lie 10.3 Å apart. There, at one mean-value k-point, away from Γ, VASP relaxed seven defect structures with PBEsol, and then, with r²SCAN+rVV10, the best at each charge that the defect held. A relaxation stops, often at its first step in the second functional, once it is predicted to gain under 4 meV more in the first or 8 meV in the second, and that gain is counted. One that runs out of steps may have up to 50 meV left. The size correction (after Kumagai and Oba) uses a static permittivity of 5 to 36 by axis.", "The remaining notes are on the crystal's structure and ground state.", "The gap in r²SCAN+rVV10 is typically 20 to 30% too narrow, by our tests."], "caution": "Some of these results are doubtful; see the notes after them.", "structure": {"cell": {"a": 3.633, "c": 18.021}, "sites": [["Hf", "3a", 0, 0, 0], ["S", "6c", 0, 0, 0.2536]], "relaxed_in": "r²SCAN+rVV10", "starting_structure": "a calculated one from the Alexandria database"}, "values": {"host_band_gap_eV": 1.78, "stable_charges": [1, 0, -1], "transition_levels": [{"charges": "+1/0", "above_valence_band_eV": null, "below_conduction_band_eV": null}, {"charges": "0/-1", "above_valence_band_eV": 0.19, "below_conduction_band_eV": 1.59}], "formation_energy_with_fermi_level_at_valence_band_top_eV": {"+1": 1.51, "0": 1.62, "-1": 1.81}, "formation_energy_with_fermi_level_in_mid_gap_eV": 0.92, "growth_for_these_energies": {"favours_the_defect": "most", "chemical_potentials_from_elements_at_0_K_eV": {"Al": -2.89, "Hf": -5.05}, "in_equilibrium_with": ["solid HfS₃ from the Materials Project", "solid Al₂S₃ from the Materials Project"]}, "unpaired_electrons": {"+1": 0, "0": 1, "-1": 0}}, "ground_state": {"method": "r²SCAN+rVV10", "program": "our DFT code", "energy_above_hull_meV_per_atom": 7, "magnetic_order": "none"}, "notes_on_the_results": {"notes": ["Aligned by the mean electrostatic potential, HSE06's valence-band top lies 0.31 eV below r²SCAN+rVV10's, and its conduction-band bottom 0.18 eV above r²SCAN+rVV10's, whose gap is 1.28 eV with the supercell's settings. These values leave out spin–orbit coupling, which hardly changes the ground state's gap. Unless it is said below, a deep level stays put while those edges move, so its depth changes by that edge's shift.", "The level (+1/0) isn't settled, since if the localised hole comes out too deep, it comes out too near the valence band. The crossing (+1/−1) doesn't depend on that, and lies 0.15 eV above the valence-band top. At the level (0/−1) the hole is localised on a pair of S that were 3.45 Å apart, though it is at the point of spreading. Its energy is taken from the orbital that it empties, in the distorted cell with that orbital filled, since r²SCAN would spread it out, and moves with the valence-band top from r²SCAN to HSE06. In our tests holes that spread this far over their neighbours came out 0.2 to 0.3 eV too deep in a cell of the usual size. So this acceptor may really be shallow.", "At a charge of −1, it has 6 S at 2.44 to 2.47 Å, where Hf had 6 S at 2.54 Å. At a charge of +1, it has 6 S at 2.29 to 2.50 Å, where Hf had 6 S at 2.54 Å, and lies 0.5 Å off the site. At a charge of 0 the defect has the localised hole. It is shared by two S, which close from 3.45 to 3.15 Å and hold 28% and 26% of its orbital.", "The following capture's numbers are only for information, and aren't settled, since the carrier is loosely trapped, and in GaN such a one's emission came out 0.8 eV too low. At a charge of 0 the defect can capture an electron from the conduction-band bottom, which frees 1.59 eV. The atoms then move, by 3.8 amu^½ Å in mass-weighted distance, and give 0.56 eV to phonons, so the emission peaks at 1.03 eV. Of that relaxation, 0.16 eV is the correction for the cell's size, mostly for the ions' polarisation beyond it. The motion and its forces are only those within the cell. By the forces that set off that motion, the phonons' mean energy is 28 meV, and so the Huang–Rhys factor is 20. That makes the band 0.30 eV wide at half its height in the cold, and 0.42 eV at 300 K. The two states' parabolas cross 0.47 eV up, which is the classical barrier to capture without light. Any error in HSE06's gap passes into these energies.", "These numbers aren't settled, and are only for information. Counted from the valence-band top, the runs put the level (+1/0) at 0.11 eV.", "The charge 0 is stable by only 0.04 eV, which is within this method's error, so it may not be stable at all. Only the nearest neighbours are listed, so longer bonds may be left out.", "The remaining notes are on the crystal's structure and ground state.", "The crystal lies 7 meV per atom above another structure of this formula, in space group P-3m1."]}, "run_times": {"this_property": ["Our DFT code, r²SCAN single point, 2 runs (3 atoms): 3 s (196 k-points) and 4 s (500 k-points) on 4 vCPUs (AMD EPYC).", "Our DFT code, r²SCAN single point with band energies, 3 runs (3 atoms): from 5 s (196 k-points, bands at 16 k-points) to 6 s (196 k-points, bands at 99 k-points) on 4 vCPUs (AMD EPYC), summing to 16 s.", "Our DFT code, HSE06 single point with band energies (3 atoms, 256 k-points, bands at 3 k-points): 31 s on 16 vCPUs (AMD EPYC).", "Our DFT code, r²SCAN DFPT Γ-point phonons, permittivity and Born charges with their ground state (3 atoms, 242 k-points, further k-points of its own for the field's response): 21 s on 4 vCPUs (AMD EPYC).", "pydefect, finite-size charge corrections, 13 runs: 2 to 3 s each on 4 vCPUs, summing to 29 s.", "Its runs, timed or not, include those on the perfect crystal, and any on an element, but not those behind its hull of competing phases."]}}